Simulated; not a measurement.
{"formula": "Nb3TeS", "space_group": "P2_1/m", "property": "band gap", "method": {"name": "HSE06, without phonons or spin–orbit coupling", "program": "dft", "known_error": "In our tests HSE06 closed several narrow gaps, of up to 0.3 eV, and an optical one of 0.75 eV. A zero can also be false where the real crystal has a lower symmetry."}, "notes": ["The calculation keeps the crystal's symmetry, so it could miss a gap that needs orbitals or charges to order, or atoms to pair."], "values": {"band_gap_eV": 0.0, "band_gap_with_spin_orbit_eV": null}, "structure": {"cell": {"a": 5.79, "b": 4.707, "c": 7.63, "beta": 103.04}, "sites": [["Nb", "2e", 0.1012, 0.25, 0.0962], ["Nb", "2e", 0.6102, 0.25, 0.7346], ["Nb", "2e", 0.6228, 0.25, 0.1004], ["Te", "2e", 0.0983, 0.25, 0.7265], ["S", "2e", 0.438, 0.25, 0.3683]], "relaxed_in": "r²SCAN", "starting_structure": "a calculated one from the Alexandria database"}, "ground_state": {"method": "r²SCAN", "program": "dft", "energy_above_hull_meV_per_atom": 90, "band_gap_eV": 0.0, "band_gap_with_spin_orbit_eV": 0.0, "magnetic_order": "none"}, "notes_on_the_results": {"notes": ["HSE06 with spin–orbit coupling wasn't run, since so plain a metal would have no gap with it either."]}, "run_times": {"this_property": ["HSE06 single point with band energies (10 atoms, 72 k-points, bands at 13 k-points): 41 s on 16 vCPUs (Intel Xeon).", "HSE06 single point (10 atoms, 72 k-points): 23 s on 16 vCPUs (Intel Xeon).", "Together these used 17 vCPU-minutes."]}}